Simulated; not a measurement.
{"film": "CuAl2", "face": "θ-CuAl₂(001)", "precursor": "Cu(acac)2", "co_reactants": ["Al(N(CH3)2)3", "H2"], "abbreviations": {"Hacac": "acetylacetone (enol), C5H8O2", "acac": "acetylacetonate, C5H7O2"}, "about": "A calculated cycle of thermal atomic layer deposition (ALD), in growth on one face of the film itself, so it says nothing of nucleation on another material. Its values are calculated, and use a measurement only where they say so. The precursor and the process may never have been tried, and volatility wasn't calculated. * marks an adsorbed species, (g) a gas and (s) a solid. Formulas show which atoms are joined, and no multiple bonds.", "caveat": "In rev-vdW-DF2's tests of this slab with Cl, CO and an adatom, a finer k-mesh than the energies' moved an energy of adsorption by up to 0.07 eV (5.8%), a wider cell (where the site was the same) by 0.02 eV (1.8%), and more held layers by 0.10 eV (8.0%), where the percentages are of those energies' mean size. The film is taken to be this form of the crystal, though it may grow in another, or be amorphous.", "series": ["Thermal ALD on θ-CuAl₂(001) with Al(N(CH3)2)3 and then H2, in which the metal's precursor changes", "Thermal ALD on θ-CuAl₂(001) from Cu(acac)2, in which the co-reactant changes", "Thermal ALD from Cu(acac)2 and Al(N(CH3)2)3 and then H2, in which the film or its face changes"], "conditions": "Cu(acac)2 at 10 Pa for 2 s, then Al(N(CH3)2)3 at 100 Pa for 10 s, then H2 at 100 Pa for 10 s, each followed by 5 s in vacuum. Single Al(N(CH3)2)3 units are in equilibrium with larger molecules, which are taken to land as such units with no barrier.", "method": {"slab": "The slab was cut from the crystal at rev-vdW-DF2's lattice (a = 6.044, c = 4.870 Å), and is 7.1 Å thick, with its lowest 55% of atoms held and Al outermost. In rev-vdW-DF2 it had the lowest surface energy of 29 endings of 9 low-index faces that aren't polar, each in its smallest cell, at chemical potentials midway between those of the film's equilibria with its two neighbouring solids.", "dft": "Plane-wave PAW DFT in our DFT code. Each adsorbed fragment and each step was calculated alone on a slab about 11 to 14 Å wide. Learned potentials proposed poses and paths, and rev-vdW-DF2 gave the structures and the adsorbates' harmonic vibrations. r²SCAN+rVV10, optB88-vdW and RPBE are single points on those. optB88-vdW is close kin to rev-vdW-DF2, so their agreement shows little. RPBE has no dispersion, and can leave a molecule unbound on those structures, which acts as a false barrier to its landing, so its kinetics means little for bulky precursors.", "network": "The steps were listed by rule: the loss of each ligand, the scissions of small fragments, chosen transfers of H and of ligands, and the ways to volatile products. A step outside that list may be faster. A metal complex or silane that any of our cycles doses is taken only in the pose in which it lands, even where a step makes it on the face. Some have a form that is lower by 0.2 to about 2 eV, so such a step can be far too slow. A larger ligand breaks down only by the one or two routes that a rough search with the learned potential PET-MAD found easiest, and takes H in one order. That choice matters: for one Ru precursor, adding other cycles' carbon fragments cut the growth 7 to 600 times, and the precursor's own deposition thousands of times. The co-reactant by itself runs on all this cycle's steps, which depend on the precursor's ligands, so its own deposit, and whether growth counts as self-limited, can differ greatly between cycles on one face.", "rates": "Harmonic transition-state theory, on the adsorbates' own modes less a saddle's lowest, with those under 50 cm⁻¹ raised to that, and ideal gases with their full entropy. There's no tunnelling, and equivalent paths count once. Diffusion and a molecule's landing in its adsorbed state are assumed to have no barrier. An atom joins or leaves a solid, with no barrier, as a bare adatom. On a flat face a lone one usually lies well above the solid, so the last ligand may leave more easily at a real step or island. A metal atom can also do so with one of the face's O, as at a kink, and in a further run with one halogen. Either can give etching, which may or may not be real. Where DFT's layers of a compound film's own elements, or of Al or Zn, gather into islands, atoms also pass straight between those and the solids, which can speed etching as well as growth, though a step's values are a lone adatom's. Other atoms first have to leave theirs.", "simulation": "Our own mean-field rate equations, with 15 sites a nm² and nothing fitted to measurements, ran from the clean face for up to 100 cycles. Residues can go on building up for thousands, so even a growth that isn't marked as still changing may later fall, or stop. By-products never return, one with a metal, Si or B but no C or H leaves no faster than its vapour pressure in that functional allows (where it isn't also a reactant, and the calculated solids and 100 Pa of O2 can make it up; RPBE's is often many powers of ten above the others', and can give false etching), and the face keeps its structure. In a cycle, residues stay on top and block the face, and a solid that their chemical potentials favour is only noted. The precursor was also run by itself, on the steps that all its cycles on this face share, and once more with its metal's carbides, nitrides, oxides and phosphides free to grow and one atomic layer of the film within reach. Any carbon of its own can also become graphite, with no barrier, in a third such run, and in no other. In those three its own O, and its N except on a nitride, are crowded as its other fragments are. No other solid has a surface of its own, so the model can miss the growth of an oxide that ends a real window. The cycles ended sooner only where they repeated exactly, or were very slow to integrate. Any others are marked as still changing if their deposit varied by over 5% plus 0.005 atoms a nm² in the last 30, unless they swing. A swing's mean can depend on the time steps. The metal and each calculated compound of the film's two elements can grow, with no barrier to nucleation or to mixing, though a bare metal atom reaches a compound only through its pure solid, and one atomic layer of the earlier film can react in each cycle, or in the whole of a reactant's run by itself. Many windows rest on that depth. Bare foreign adatoms that are under 1e-20 a site name no solid, unless the face also holds islands of them, or bare carbon chains.", "crowding": "A fragment's binding weakens as in DFT's layers of it, or of one with the same two or more atoms other than H, and steeply beyond the densest, which a small cell can make too sharp for a large ligand. Any other, and NH3, is raised by the layer's spreading pressure times its van der Waals footprint, and if it's volatile by at most its binding. Any attraction in DFT's layers is left out, unless single atoms gather into islands. A gas with a calculated vapour pressure counts as volatile above 1e-4 Pa, a sharp switch that can itself start or stop the growth. Only this cycle's own layers lend their curves, so another cycle on this face may crowd the same fragment differently. A molecule that may lie on top of the layer takes almost no room, so one that evaporates slowly can pile up past a layer. A metal complex's saddle is raised as its reactants are, and any other by the mean of its two sides. There are no hydrogen bonds between unlike species, so NH3 and H2O are hindered too much. In 5678 of our rev-vdW-DF2 calculations of a fragment or a saddle in a layer of another, made after this rule was chosen, the mean rise was 0.52 eV, and 0.80 eV by this rule, whose mean error was 0.50 eV (77% of the rises' mean size). 40% of those layers were of O, CO, Cl or F, and 75% on pure metals. A full layer can jam, since a step's products need their whole size in it, which can give a false lack of growth. Growth can be very sensitive to those sizes: making one residue 7% smaller cut one cycle's a hundredfold, and giving fragments that differ only in H their own sizes, in place of one, moved some onsets by over 200 K, in several functionals alike. The model also assumes that H crowds only H, that bare metal atoms crowd only each other, that a co-reactant's own O, N, halogen, Si, B, Al or Zn species crowd only each other (but for O beside a halide or oxide precursor), and that all the rest crowd each other. In DFT's layers those groups do crowd each other. The assumption stands in for a real layer's defects and for reactions on top of it, so the groups' amounts can add up to more than a real face holds. One further run has a single group. Where a layer was calculated in two cells, and its lone fragment binds more strongly in the wider one than in the narrower, that gain is left out, as is any smaller repulsion."}, "checks_against_measurements": ["This model missed our pass mark against published processes (70% of each outcome right, and temperatures within 50 K, better than guessing their median and 75% in order). So did an earlier version, whose cases guided its changes. It ran at its own doses, on flat faces, and is fitted to no case, but wasn't built blind to any. Growth counted, self-limited or not, at any temperature that the paper tried, unless one foreign solid stayed favoured. The figures are rev-vdW-DF2's. Its new cases are too few for a pass. Of 6 processes that grew the metal, it grew it in 3, but all of those are just old cases with one more dose. In 6 that grew an oxide or a nitride, it grew no metal, but nothing else either. For 7 precursors, its temperatures of decomposition were a mean 219 K from the published ones (42% of the absolute temperature; +162 K with its sign), or 120 K (23%; +40 K) if their carbon can become graphite, against 85 K for guessing their median. Many of the published ones are only upper bounds, and one is disputed. On the old cases, which are no test of the changes, it grew the metal in 19 of the 24 that did (RPBE in 4, and rev-vdW-DF2 in 2 if every adsorbate crowds every other), and wrongly in 3 of the 11 that didn't. It was off by 78 K (16%; +58 K) in 18 lowest reported temperatures of growth, against 47 K for guessing, and by 267 K (50%; +255 K) in 8 of decomposition, or 126 K (24%; +37 K) with graphite, against 86 K. Temperatures outside 50 to 650 °C count as those ends, and without graphite 9 of the 15 precursors didn't decompose below 650 °C. Most of the processes that grew the metal burn the ligands of Ru, Rh or Ir, and none confirms the model's growth from a chloride, or of a silicide or an aluminide.", "Against the tabulated enthalpies of 26 whole reactions of 12 precursors (halides, carbonyls and RuO₄), for each molecule of precursor, the mean absolute error was 1.57 eV (47% of the mean size) in rev-vdW-DF2, 1.59 (47%) in r²SCAN+rVV10, 1.94 (57%) in optB88-vdW and 1.76 (52%) in RPBE. Every one was too far uphill in every method, so the methods' spread doesn't show this error. VASP repeated three of them in all but RPBE, and was a further 0.05 to 0.36 eV uphill (2% to 13% of the error). In rev-vdW-DF2, 93 differences between them of over 0.3 eV (5.1 on average) were 15% off, and 95% had the right sign. So rev-vdW-DF2 missed our pass mark (0.5 eV and 15%). For 3 that burn two precursors' ligands, the mean absolute error was 5.53 eV (8.9% of the mean size) in rev-vdW-DF2, 4.46 (7.1%) in r²SCAN+rVV10, 5.67 (9.1%) in optB88-vdW and 4.88 (7.8%) in RPBE. So rev-vdW-DF2 missed our pass mark (the same).", "Against 15 barriers of small molecules on Ru, Rh, Ir and NiAl, derived from measurements (three are those of functionals that match molecular beams, one of them RPBE), the mean absolute error was 0.41 eV (46% of the mean size) in rev-vdW-DF2, 0.50 (55%) in r²SCAN+rVV10, 0.35 (39%) in optB88-vdW and 0.16 (18%) in RPBE. On average rev-vdW-DF2 put the 7 from the gas 0.56 eV (77%) too low, the 5 splittings on the surface 0.29 eV (31%) too low and the 3 recombinations 0.28 eV (22%) too high. In rev-vdW-DF2, 29 differences between them of over 0.2 eV (0.87 on average) were 58% off, and 86% had the right sign. So rev-vdW-DF2 missed our pass mark (0.2 eV and 25%, with differences under 50% off and 85% right in sign). RPBE met it. Trends between faces are barely tested. No measured case had a halogen, a precursor or a large ligand, or was on Mo or a silicide.", "Against 9 binding energies of H, O and small molecules on Ru, Rh and Ir, derived from measurements, the mean absolute error was 0.33 eV (29% of the mean size) in rev-vdW-DF2, 0.49 (43%) in r²SCAN+rVV10, 0.33 (29%) in optB88-vdW and 0.29 (25%) in RPBE. In rev-vdW-DF2, all of them were too strong. RPBE's error is mostly that of NH₃ and two alkanes, which it binds too weakly or not at all. In rev-vdW-DF2, 7 differences between them of over 0.2 eV (0.61 on average) were 25% off, and 100% had the right sign. So rev-vdW-DF2 missed our pass mark (0.2 eV and 25%, with differences under 50% off and 85% right in sign). Trends between faces are barely tested. No measured case had a halogen, a precursor or a large ligand, or was on Mo or a compound."], "this_network": {"fragments": 103, "steps": {"with a saddle": 154, "dropped, since a fragment of theirs falls apart by itself": 1}, "layers": 20}, "how_steps_are_given": "Each functional's list is the reaction energy and the barrier (electronic, in eV), and log10 of the rate constant per second at 200, 300 and 400 °C. All are for the bare face, and count from reactants that lie apart, so crowding changes them. A rate is the constant times each reactant's coverage, and a landing's is for one site at its dose's pressure. The bonds and the prefactor are rev-vdW-DF2's, and the prefactor goes with the electronic barrier at 300 °C. The lists of fastest steps rank only scissions, chosen transfers and desorption, and not additions or most other reverse steps, which may be faster.", "cycle": {"simulation": "rev-vdW-DF2's at 400 °C", "outcome": "no growth of CuAl2, with solid Al2O3 favoured", "route": "A closed route for one unit of film, which doesn't run at any useful rate. It's pieced together from the commonest steps in any of that simulation's cycles, with a preference for taking up a co-reactant and for ordinary by-products.", "net": {"reaction": "Cu(acac)2(g) + 2 [Al(N(CH3)2)3]2(g) + 4 H2(g) → CuAl2(s) + 2 Al(N(CH3)2)2(acac)(g) + 8 HN(CH3)2(g)", "electronic energy, and free energy at 200, 300 and 400 °C with each gas at 1 bar, in eV": {"rev-vdW-DF2": [0.28, -2.51, -3.19, -3.85], "r²SCAN+rVV10": [0.47, -2.31, -2.99, -3.66], "optB88-vdW": [1.22, -1.56, -2.25, -2.91], "RPBE": [-2.72, -5.5, -6.19, -6.85]}, "agreement": "The functionals agree on the sign at 300 °C, where they differ by up to 3.94 eV, or 108% of its mean size.", "by_other_methods": {"about": "Enthalpy at 298 K, partly from measurement. The gases and the solid's free atoms are in each method, in Gaussians, with rev-vdW-DF2's vibrations. The atoms condense by their elements' measured enthalpies of sublimation (CRC Handbook, 2000), and a compound forms from its elements in rev-vdW-DF2. It has no spin–orbit coupling, whose lowering of a heavy atom would put deposition further downhill. No rate or simulation uses it. Against the tabulated enthalpies of 12 reductions of gaseous halides and oxides by H₂, the mean absolute error was 0.46 eV (20% of the mean size) in ωB97M-V, 0.55 (23%) in ωB97M(2) and 0.35 (15%) in CCSD(T). So ωB97M-V missed our pass mark (0.5 eV and 15%). On the 26 reactions by which the slabs' methods were checked, the mean absolute error was 0.72 eV (21% of the mean size) in ωB97M-V, 0.85 (25%) in ωB97M(2) and 0.32 (9.4%) in CCSD(T). On the 3 that burn ligands, the mean absolute error was 1.68 eV (2.7% of the mean size) in ωB97M-V, 1.68 (2.7%) in ωB97M(2) and 0.32 (2.1%) in CCSD(T) (on the 1 that gave a value). No scored case had Rh or Ir.", "enthalpy_at_25_°C_eV": {"ωB97M-V": 1.55, "ωB97M(2)": 1.34}}}, "doses": [{"dose": "Cu(acac)2", "sum": "11/7 CuAl2(s) + Cu(acac)2(g) → 2/7 Cu9Al4(s) + 2 Al(acac)*", "steps": [{"step": "Cu(acac)2(g) → Cu(acac)2*", "rev-vdW-DF2": [-4.62, 0.0, 3.7, 3.7, 3.6], "r²SCAN+rVV10": [-4.73, 0.0, 3.7, 3.7, 3.6], "optB88-vdW": [-4.96, 0.0, 3.7, 3.7, 3.6], "RPBE": [-2.21, 0.0, 3.7, 3.7, 3.6]}, {"step": "Cu(acac)2* → Cu(acac)* + acac*, with no saddle by assumption", "note": "Many starts of Cu(acac)2* fell apart as they relaxed on the learned potential PET-MAD, so the simulation lets it split and rejoin with no saddle, beside any path that has one. DFT didn't test that.", "reaction_energy_eV": {"rev-vdW-DF2": -1.49, "r²SCAN+rVV10": -1.41, "optB88-vdW": -1.62, "RPBE": -1.33}}, {"step": "Cu(acac)* → Cu* + acac*", "rev-vdW-DF2": [-0.25, 0.25, 10.2, 10.6, 11.0], "r²SCAN+rVV10": [-0.4, 0.32, 9.5, 10.1, 10.5], "optB88-vdW": [-0.21, 0.32, 9.5, 10.1, 10.5], "RPBE": [-0.21, 0.23, 10.5, 10.9, 11.2], "bonds_at_the_saddle": "Cu–O 3.19 Å", "log10_prefactor": 12.9}, {"step": "Cu* → Cu(s)", "reaction_energy_eV": {"rev-vdW-DF2": -0.4, "r²SCAN+rVV10": -0.4, "optB88-vdW": -0.36, "RPBE": -0.32}}, {"step": "9/14 CuAl2(s) → 1/14 Cu9Al4(s) + Al*", "times": "1.062", "reaction_energy_eV": {"rev-vdW-DF2": 0.19, "r²SCAN+rVV10": 0.25, "optB88-vdW": 0.14, "RPBE": 0.15}}, {"step": "Al* + acac* → Al(acac)*", "times": "2", "note": "Its top is the highest of several saddles.", "rev-vdW-DF2": [0.39, 1.02, 2.3, 4.2, 5.5], "r²SCAN+rVV10": [0.44, 1.2, 0.3, 2.6, 4.1], "optB88-vdW": [0.34, 1.01, 2.4, 4.3, 5.6], "RPBE": [0.58, 1.2, 0.3, 2.6, 4.1], "bonds_at_the_saddle": "Al–O 2.36 Å", "log10_prefactor": 13.1}, {"step": "4 Cu(s) + Al* → Cu4Al(s)", "times": "1/4", "reaction_energy_eV": {"rev-vdW-DF2": -0.63, "r²SCAN+rVV10": -0.77, "optB88-vdW": -0.58, "RPBE": -0.64}}, {"step": "9/7 Cu4Al(s) + Al* → 4/7 Cu9Al4(s)", "times": "0.1944", "reaction_energy_eV": {"rev-vdW-DF2": -0.9, "r²SCAN+rVV10": -1.09, "optB88-vdW": -0.78, "RPBE": -0.82}}, {"step": "2 CuAl2(s) → Cu2Al3(s) + Al*", "times": "4/9", "reaction_energy_eV": {"rev-vdW-DF2": 0.22, "r²SCAN+rVV10": 0.17, "optB88-vdW": 0.11, "RPBE": 0.2}}, {"step": "9/19 Cu2Al3(s) → 2/19 Cu9Al4(s) + Al*", "times": "0.9383", "reaction_energy_eV": {"rev-vdW-DF2": 0.17, "r²SCAN+rVV10": 0.29, "optB88-vdW": 0.15, "RPBE": 0.12}}]}, {"dose": "Al(N(CH3)2)3", "sum": "2 [Al(N(CH3)2)3]2(g) + 2 Al(acac)* → 2 Al(N(CH3)2)2(acac)(g) + 4 Al(N(CH3)2)2*", "steps": [{"step": "[Al(N(CH3)2)3]2(g) → 2 Al(N(CH3)2)3*", "times": "2", "rev-vdW-DF2": [-3.48, 0.0, 4.7, 4.6, 4.3], "r²SCAN+rVV10": [-3.73, 0.0, 4.7, 4.6, 4.5], "optB88-vdW": [-3.56, 0.0, 4.7, 4.6, 4.5], "RPBE": [-1.29, 0.0, -0.3, -1.7, -2.7]}, {"step": "Al(N(CH3)2)3* → Al(N(CH3)2)2* + N(CH3)2*", "times": "4", "rev-vdW-DF2": [0.05, 0.87, 4.4, 6.0, 7.1], "r²SCAN+rVV10": [0.07, 1.09, 2.0, 4.0, 5.4], "optB88-vdW": [0.06, 0.84, 4.7, 6.2, 7.3], "RPBE": [0.04, 0.59, 7.3, 8.4, 9.1], "bonds_at_the_saddle": "Al–N 3.19 Å", "log10_prefactor": 13.6}, {"step": "Al(acac)* + N(CH3)2* → Al(N(CH3)2)(acac)*", "times": "2", "rev-vdW-DF2": [-0.68, 0.44, 8.3, 9.1, 9.6], "r²SCAN+rVV10": [-0.63, 0.38, 8.9, 9.6, 10.1], "optB88-vdW": [-0.67, 0.55, 7.1, 8.1, 8.8], "RPBE": [-0.93, 0.3, 9.8, 10.3, 10.7], "bonds_at_the_saddle": "Al–N 3.13 Å", "log10_prefactor": 12.9}, {"step": "Al(N(CH3)2)(acac)* + N(CH3)2* → Al(N(CH3)2)2(acac)*", "times": "2", "rev-vdW-DF2": [0.06, 1.15, 0.8, 3.0, 4.6], "r²SCAN+rVV10": [0.03, 1.43, -2.2, 0.6, 2.5], "optB88-vdW": [0.02, 1.13, 1.0, 3.2, 4.7], "RPBE": [0.11, 0.71, 5.5, 6.9, 7.9], "bonds_at_the_saddle": "Al–N 2.81 Å", "log10_prefactor": 13.1}, {"step": "Al(N(CH3)2)2(acac)* → Al(N(CH3)2)2(acac)(g)", "times": "2", "rev-vdW-DF2": [2.72, 2.72, -7.4, -2.4, 1.0], "r²SCAN+rVV10": [3.02, 3.02, -10.6, -5.1, -1.2], "optB88-vdW": [2.92, 2.92, -9.5, -4.2, -0.5], "RPBE": [0.63, 0.63, 13.0, 13.1, 13.1], "log10_prefactor": 21.5}]}, {"dose": "H2", "sum": "2/7 Cu9Al4(s) + 4 Al(N(CH3)2)2* + 4 H2(g) → 18/7 CuAl2(s) + 8 HN(CH3)2(g)", "steps": [{"step": "Al(N(CH3)2)2* → Al(N(CH3)2)* + N(CH3)2*", "times": "4", "rev-vdW-DF2": [0.31, 0.76, 5.5, 6.9, 7.8], "r²SCAN+rVV10": [0.15, 0.76, 5.5, 6.9, 7.8], "optB88-vdW": [0.43, 0.78, 5.3, 6.7, 7.7], "RPBE": [0.31, 0.85, 4.5, 6.1, 7.2], "bonds_at_the_saddle": "Al–N 3.64 Å", "log10_prefactor": 13.6}, {"step": "H2(g) → H2*", "times": "4", "rev-vdW-DF2": [-0.05, 0.0, 5.8, 5.7, 5.7], "r²SCAN+rVV10": [-0.05, 0.0, 5.8, 5.7, 5.7], "optB88-vdW": [-0.06, 0.0, 5.8, 5.7, 5.7], "RPBE": [0.01, 0.01, 5.8, 5.7, 5.7]}, {"step": "H2* → 2 H*", "times": "4", "rev-vdW-DF2": [-0.13, 0.63, 3.9, 4.9, 5.5], "r²SCAN+rVV10": [-0.1, 0.56, 4.7, 5.5, 6.0], "optB88-vdW": [-0.22, 0.68, 3.5, 4.5, 5.2], "RPBE": [-0.07, 0.73, 2.8, 4.0, 4.7], "bonds_at_the_saddle": "H–H 1.10 Å", "log10_prefactor": 10.4}, {"step": "Al(N(CH3)2)* + H* → Al* + HN(CH3)2*", "times": "8", "note": "Its top is the highest of several saddles.", "rev-vdW-DF2": [-0.12, 1.3, 0.6, 3.0, 4.7], "r²SCAN+rVV10": [-0.21, 1.31, 0.5, 2.9, 4.6], "optB88-vdW": [-0.02, 1.4, -0.4, 2.1, 3.9], "RPBE": [-0.26, 1.02, 3.6, 5.4, 6.7], "bonds_at_the_saddle": "Al–N 1.92 Å, N–H 1.51 Å", "log10_prefactor": 14.4}, {"step": "HN(CH3)2* → HN(CH3)2(g)", "times": "8", "rev-vdW-DF2": [1.21, 1.21, 5.0, 7.0, 8.4], "r²SCAN+rVV10": [1.32, 1.32, 3.8, 6.0, 7.6], "optB88-vdW": [1.25, 1.25, 4.6, 6.7, 8.1], "RPBE": [0.56, 0.56, 12.0, 12.8, 13.1], "log10_prefactor": 17.7}, {"step": "Al* + N(CH3)2* → Al(N(CH3)2)*", "times": "4", "rev-vdW-DF2": [0.05, 0.63, 6.2, 7.4, 8.2], "r²SCAN+rVV10": [0.18, 0.91, 3.2, 4.9, 6.1], "optB88-vdW": [0.03, 0.58, 6.7, 7.8, 8.5], "RPBE": [0.04, 0.54, 7.2, 8.2, 8.8], "bonds_at_the_saddle": "Al–N 3.24 Å", "log10_prefactor": 12.9}, {"step": "1/5 Cu9Al4(s) + Al* → 9/5 CuAl(s)", "times": "10/7", "reaction_energy_eV": {"rev-vdW-DF2": -0.31, "r²SCAN+rVV10": -0.42, "optB88-vdW": -0.28, "RPBE": -0.26}}, {"step": "CuAl(s) + Al* → CuAl2(s)", "times": "18/7", "reaction_energy_eV": {"rev-vdW-DF2": -0.12, "r²SCAN+rVV10": -0.16, "optB88-vdW": -0.06, "RPBE": -0.08}}]}]}, "competing_reactions": {"fastest_steps_of_each_reactant_and_ligand": {"Cu(acac)2*": [{"step": "Cu(acac)2* → Cu(acac)* + acac*, with no saddle by assumption", "values": "as above"}, {"step": "Cu(acac)2* → Cu(acac)* + acac*", "rev-vdW-DF2": [-1.49, 0.43, 8.3, 9.1, 9.7], "r²SCAN+rVV10": [-1.41, 0.55, 7.1, 8.1, 8.8], "optB88-vdW": [-1.62, 0.45, 8.2, 9.0, 9.6], "RPBE": [-1.33, 0.27, 10.0, 10.5, 10.9], "bonds_at_the_saddle": "Cu–O 2.38 Å", "log10_prefactor": 12.9}, {"step": "Cu(acac)2* → Cu(CH3C(O)CHC(CH2)O)(acac)* + H*", "rev-vdW-DF2": [-0.53, 1.11, 3.1, 4.9, 6.2], "r²SCAN+rVV10": [-0.35, 1.38, 0.3, 2.6, 4.2], "optB88-vdW": [-0.65, 1.16, 2.6, 4.5, 5.8], "RPBE": [-0.37, 0.87, 5.7, 7.1, 8.0], "bonds_at_the_saddle": "C–H 1.62 Å", "log10_prefactor": 14.7}, {"step": "Cu(acac)2* → Cu(acac)2(g)", "rev-vdW-DF2": [4.62, 4.62, -29.0, -20.4, -14.5], "r²SCAN+rVV10": [4.73, 4.73, -30.2, -21.4, -15.3], "optB88-vdW": [4.96, 4.96, -32.6, -23.4, -17.0], "RPBE": [2.21, 2.21, -3.3, 0.8, 3.6], "log10_prefactor": 20.2}], "Al(N(CH3)2)3*": [{"step": "Al(N(CH3)2)3* → Al(N(CH3)2)2* + N(CH3)2*", "values": "as above"}, {"step": "Al(N(CH3)2)3* → Al(N(CH3)2)3(g)", "rev-vdW-DF2": [2.69, 2.69, -8.6, -3.8, -0.4], "r²SCAN+rVV10": [2.92, 2.92, -11.1, -5.8, -2.2], "optB88-vdW": [2.8, 2.8, -9.8, -4.7, -1.2], "RPBE": [1.07, 1.07, 8.6, 10.4, 11.7], "log10_prefactor": 19.8}], "H2*": [{"step": "H2* → H2(g)", "rev-vdW-DF2": [0.05, 0.05, 11.3, 11.2, 11.2], "r²SCAN+rVV10": [0.05, 0.05, 11.3, 11.3, 11.2], "optB88-vdW": [0.06, 0.06, 11.2, 11.1, 11.1], "RPBE": [-0.01, 0.0, 12.0, 11.8, 11.6], "log10_prefactor": 11.7}, {"step": "H2* → 2 H*", "values": "as above"}], "acac*": [{"step": "acac* → CH3CCHC(CH3)O* + O*", "rev-vdW-DF2": [-1.26, 0.16, 11.9, 12.2, 12.4], "r²SCAN+rVV10": [-1.34, 0.15, 12.0, 12.3, 12.5], "optB88-vdW": [-1.3, 0.14, 12.2, 12.4, 12.6], "RPBE": [-1.32, 0.07, 12.9, 13.0, 13.1], "bonds_at_the_saddle": "C–O 1.92 Å", "log10_prefactor": 13.6}, {"step": "acac* → CH3C(O)CHC(CH2)O* + H*", "rev-vdW-DF2": [-0.05, 1.12, 2.3, 4.1, 5.3], "r²SCAN+rVV10": [0.03, 1.3, 0.5, 2.5, 4.0], "optB88-vdW": [-0.07, 1.08, 2.8, 4.5, 5.7], "RPBE": [0.06, 1.22, 1.3, 3.2, 4.6], "bonds_at_the_saddle": "C–H 1.75 Å", "log10_prefactor": 14.0}], "N(CH3)2*": [{"step": "N(CH3)2* → CH3NCH2* + H*", "rev-vdW-DF2": [-0.22, 0.96, 4.2, 5.8, 6.9], "r²SCAN+rVV10": [-0.14, 1.19, 1.7, 3.7, 5.1], "optB88-vdW": [-0.31, 0.91, 4.7, 6.2, 7.3], "RPBE": [-0.16, 0.89, 5.0, 6.4, 7.4], "bonds_at_the_saddle": "C–H 1.99 Å", "log10_prefactor": 14.2}]}, "the_precursor_alone": {"about": "One dose and purge of the precursor on the clean face at 400 °C, in rev-vdW-DF2's simulation.", "gases_given_off_less_taken_up_per_nm2": {"H2(g)": 12, "CH2CCHCCH(g)": 8.2, "Cu(acac)2(g)": -5.2}, "left_on_each_nm2": {"O*": 16, "Al(acac)*": 2.3, "Al*": 0.73, "Cu*": 0.18}, "one_of_its_routes": "3 CuAl2(s) + Cu(acac)2(g) → 4 CuAl(s) + 2 Al(acac)*", "steps": [{"step": "Cu(acac)2(g) → Cu(acac)2*", "values": "as above"}, {"step": "Cu(acac)2* → Cu(acac)* + acac*, with no saddle by assumption", "values": "as above"}, {"step": "Cu(acac)* → Cu* + acac*", "values": "as above"}, {"step": "Cu* → Cu(s)", "values": "as above"}, {"step": "CuAl2(s) → CuAl(s) + Al*", "times": "3", "reaction_energy_eV": {"rev-vdW-DF2": 0.12, "r²SCAN+rVV10": 0.16, "optB88-vdW": 0.06, "RPBE": 0.08}}, {"step": "Al* + acac* → Al(acac)*", "times": "2", "values": "as above"}, {"step": "Cu(s) + Al* → CuAl(s)", "reaction_energy_eV": {"rev-vdW-DF2": -0.51, "r²SCAN+rVV10": -0.64, "optB88-vdW": -0.46, "RPBE": -0.46}}]}, "by_thermodynamics": {"about": "Each reactant's most favourable overall reaction by itself or with the film, whatever its rate, among the calculated solids and this network's gases, by rev-vdW-DF2's free energy at 300 °C.", "Cu(acac)2": {"reaction": "17 CuAl2(s) + Cu(acac)2(g) → 4/3 Al2O3(s) + 10/3 Al4C3(s) + 18 CuAl(s) + 7 H2(g)", "electronic energy, and free energy at 200, 300 and 400 °C with each gas at 1 bar, in eV": {"rev-vdW-DF2": [-17.34, -20.57, -20.88, -21.2], "r²SCAN+rVV10": [-19.8, -23.02, -23.34, -23.66], "optB88-vdW": [-19.95, -23.18, -23.49, -23.81], "RPBE": [-11.14, -14.36, -14.67, -14.99]}, "agreement": "The functionals agree on the sign at 300 °C, where they differ by up to 8.82 eV, or 43% of its mean size."}, "Al(N(CH3)2)3": {"reaction": "20 CuAl2(s) + [Al(N(CH3)2)3]2(g) → 4 Al4C3(s) + 20 CuAl(s) + 6 AlN(s) + 18 H2(g)", "electronic energy, and free energy at 200, 300 and 400 °C with each gas at 1 bar, in eV": {"rev-vdW-DF2": [-13.67, -25.61, -27.24, -28.9], "r²SCAN+rVV10": [-15.95, -27.9, -29.53, -31.19], "optB88-vdW": [-16.88, -28.82, -30.45, -32.11], "RPBE": [-7.73, -19.67, -21.3, -22.96]}, "agreement": "The functionals agree on the sign at 300 °C, where they differ by up to 9.15 eV, or 34% of its mean size."}, "H2": "none"}, "decomposition_in_the_gas": {"method": "Single points in Gaussian bases in our DFT code, on PBE0-D3(BJ) structures, for the single steps that a search with the learned potential OrbMol-v2 found likeliest. Saddles have transition-state theory's rates, and bonds that break without one a ceiling, from rejoining at every collision. The rates are for 10 Pa of the vapour in 100 Pa of N2, and are forward ones alone, so less is lost where the products rejoin. Surfaces, chains and routes of several steps aren't counted, and can be far faster. Against 5 measured rates of silanes' and aluminium alkyls' eliminations at high pressure, the rates were off by a mean factor of 18.1 in ωB97M-V, 19.8 in PBE0-D3(BJ) and 86.0 in r²SCAN-D4. As free-energy barriers, in ωB97M-V, 8 differences between them of over 0.2 eV (0.68 on average) were 29% off, and 100% had the right sign. So ωB97M-V missed our pass mark (tenfold, with differences under 50% off and 85% right in sign). No transition metal's rate was checked, nor the slowing at low pressure. These rates aren't in the simulation.", "Cu(acac)2": {"fastest_at_400_°C": "Cu(acac)2 → Cu(acac) + acac", "log10 of a ceiling on the calculated channels' forward rate per second at 200, 300 and 400 °C": {"ωB97M-V": [-11.2, -6.0, -2.1], "PBE0-D3(BJ)": [-11.6, -6.8, -3.0], "r²SCAN-D4": [-8.2, -4.2, -1.4], "ωB97M(2)": [-9.2, -4.1, -0.4]}}, "Al(N(CH3)2)3": {"fastest_at_400_°C": "Al(N(CH3)2)3 → AlH(N(CH3)2)2 + CH3NCH2", "doubts": ["These are the rates of the route through single Al(N(CH3)2)3 alone, and neither the vapour's rate nor a ceiling on it: at 300 °C it's mostly oligomers, which may decompose far faster by themselves.", "Some of these results are doubtful; see the notes after them."], "log10 of the calculated channels' forward rate per second at 200, 300 and 400 °C": {"ωB97M-V": [-10.5, -5.0, -1.2], "PBE0-D3(BJ)": [-9.6, -4.3, -0.5], "r²SCAN-D4": [-8.3, -3.2, 0.4], "ωB97M(2)": [-10.5, -5.0, -1.2], "CCSD(T)": [-10.8, -5.3, -1.4]}, "notes_on_the_results": {"doubts": ["The splitting of Al2(N(CH3)2)6 isn't counted as decomposition. In ωB97M-V, under 0.1% of the formula units in 10 Pa are single Al(N(CH3)2)3 at 100 °C, and 16.8% at 400 °C. The total lacks their reactions with each other, and the oligomers' own channels."]}}, "H2": {"fastest_at_400_°C": "H2 → 2 H", "log10 of a ceiling on the calculated channels' forward rate per second at 200, 300 and 400 °C": {"ωB97M-V": [-39.8, -31.6, -25.8], "PBE0-D3(BJ)": [-38.0, -30.1, -24.5], "r²SCAN-D4": [-39.4, -31.3, -25.6], "ωB97M(2)": [-39.8, -31.6, -25.8], "CCSD(T)": [-40.2, -31.9, -26.1]}}}}, "simulated_growth": {"about": "Simulated every 25 °C. Growth is the metal's atoms a nm² in the last cycle, and counts from 0.15. It's unlimited, as in chemical vapour deposition, if it's over 30 or if a dose of the precursor by itself still deposits over a quarter as much after 200 to 1,900 s of it, on the shared steps, which lack any traps or routes that this cycle's add. That deposit may then still be changing, by tenfold or more. What one reactant deposits otherwise is named at about that share, and etching is a net loss of the metal. Such rates assume an endless supply of gas. Self-limited growth needn't be saturated, since the cycle may clear the residues that stop a reactant by itself. A window is where growth is self-limited, the metal's share of the deposit is within 9 at.% of the film's, the precursor doesn't go on depositing with its residues, and no foreign solid is named. One is named only if it's favoured at the end of every dose (in unlimited growth, of the precursor's), among the elements and the incomplete set of compounds, nearly all binary, that were calculated. The face also has to hold over one atom a nm² of each of its foreign elements, even if only in whole ligands, so a solid may be favoured within a window too. Of several, the one that gains most for each of its atoms is named, though another may be more stable. All four functionals put every checked deposition from a halide, a carbonyl or RuO4 too far uphill, by about half of its enthalpy's mean size, so a lack of growth, or etching, may be false even where they agree.", "doubt": "As the precursor lands, a ligand already lets go of much of its hold on the metal, so its binding includes that, and its first barriers aren't those of the whole molecule. Whether a search finds such a form is partly chance, and can make similar precursors' binding differ by over 2 eV. The precursor's carbon has no sink in the model's main runs, so any that stays shuts the face, and limits the growth by assumption. A lack of deposition by the precursor alone, or a window's upper end, is therefore no sign that it's stable. In the other limit, if its carbon can also become graphite with no barrier, which may be too easy, the precursor alone still stops up to 650 °C in rev-vdW-DF2. Other residues, or fragments that don't reach bare C, can still shut the face, so that is no sign of stability either. Near or below the simulated amounts of O*, DFT's layers rebuild the face or react, so their saturation is unsure, and a real face may go on reacting.", "rev-vdW-DF2": {"outcomes": {"50 to 125 °C": "no growth of CuAl2, with solid Al2O3 favoured", "150 °C": "no growth of CuAl2, with solid Al2O3 favoured; the co-reactant by itself, from the clean face, goes on depositing its own metal", "175 to 225 °C": "no growth of CuAl2, with solid Al2O3 favoured", "250 to 350 °C": "no growth of CuAl2, with solid C favoured", "375 to 525 °C": "no growth of CuAl2, with solid Al2O3 favoured", "550 to 650 °C": "no growth of CuAl2, with solid Al2O3 favoured; the co-reactant by itself, from the clean face, goes on depositing its own metal"}, "°C": [100, 150, 200, 250, 300, 350, 400], "Cu in a cycle": [0, 0, 0, 0, 0, 0, 0], "Al in a cycle": [0, 0, 0, 0, 0, 0, 0], "Cu from the precursor alone, with no sink for its carbon": [0, 0, 0, 0, 0, 0, 0], "Cu from the precursor alone, if its residues can form solids, and its carbon graphite, with no barrier": [0, 0, 0, 0, 0, 0, 0], "atoms from Al(N(CH3)2)3 alone, in one dose after a long exposure of the clean face": [0.0065, 0.3, -0.0098, 0, 0, 0, 0], "still_changing_in_the_last_cycle": "575 and 650 °C", "earlier_cycles_that_did_grow_where_the_last_doesn't,_if_ten_or_more": {"75 °C": 14}, "C left in broken ligands by its first dose": [12, 10, 0, 0, 0, 0, 0], "at_400_°C_where_the_cycles_give_no_growth": {"left_on_each_nm2": {"O*": 16, "Cu*": 1.4}, "most_limiting_step": "Al(N(CH3)2)2* → Al(N(CH3)2)* + N(CH3)2*, in the dose and purge of H2. Its barrier on the bare face is 0.76 eV. Made ten times faster both ways, it raises the growth a few cycles later from -0.00068 to 0.002, the most of 12 tried that pile up no residue. Over the last 20 of 200 more cycles the mean growth is 0.0028 with that haste, and -0.00076 without."}}, "r²SCAN+rVV10": {"outcomes": {"50 to 175 °C": "no growth of CuAl2, with solid Al2O3 favoured", "200 °C": "no growth of CuAl2, with solid Al2O3 favoured; the co-reactant by itself, from the clean face, goes on depositing its own metal", "225 to 250 °C": "no growth of CuAl2, with solid Al2O3 favoured", "275 to 400 °C": "no growth of CuAl2, with solid C favoured", "425 to 625 °C": "no growth of CuAl2, with solid Al2O3 favoured", "650 °C": "no growth of CuAl2, with solid Al2O3 favoured; the co-reactant by itself, from the clean face, goes on depositing its own metal"}, "°C": [100, 150, 200, 250, 300, 350, 400], "Cu in a cycle": [0.0082, 0.0062, 0, 0, 0, 0, 0], "Al in a cycle": [-0.015, 0, 0, 0, 0, 0, 0], "Cu from the precursor alone, with no sink for its carbon": [0, 0.011, 0, 0, 0, 0, 0], "Cu from the precursor alone, if its residues can form solids, and its carbon graphite, with no barrier": [0, 0.011, 0, 0, 0, 0, 0], "atoms from Al(N(CH3)2)3 alone, in one dose after a long exposure of the clean face": [0, 0.0071, 0.6, 0, 0, 0, 0], "C left in broken ligands by its first dose": [12, 12, 10, 0, 0, 0, 0.016], "at_400_°C_where_the_cycles_give_no_growth": {"left_on_each_nm2": {"O*": 16, "Cu*": 1.2, "Al(N(CH3)2)3*": 0.25}, "most_limiting_step": "N(CH3)2* → CH3NCH2* + H*, in the dose and purge of Al(N(CH3)2)3. Its barrier on the bare face is 1.19 eV. Made ten times faster both ways, it raises the growth a few cycles later from -1.3e-05 to 0.0016, the most of 33 tried that pile up no residue. Over the last 20 of 200 more cycles the mean growth is 0.0007 with that haste, and -2.5e-05 without."}}, "optB88-vdW": {"outcomes": {"50 to 275 °C": "no growth of CuAl2, with solid Al2O3 favoured", "300 to 375 °C": "no growth of CuAl2, with solid C favoured", "400 to 575 °C": "no growth of CuAl2, with solid Al2O3 favoured", "600 to 650 °C": "no growth of CuAl2, with solid Al2O3 favoured; the co-reactant by itself, from the clean face, goes on depositing its own metal"}, "°C": [100, 150, 200, 250, 300, 350, 400], "Cu in a cycle": [0, 0, 0, 0, 0, 0, 0], "Al in a cycle": [0, 0, 0, 0, 0, 0, 0], "Cu from the precursor alone, with no sink for its carbon": [0, 0, 0, 0, 0, 0, 0], "Cu from the precursor alone, if its residues can form solids, and its carbon graphite, with no barrier": [0, 0, 0, 0, 0, 0, 0], "still_changing_in_the_last_cycle": "625 to 650 °C", "C left in broken ligands by its first dose": [12, 11, 0, 0, 0, 0, 0], "at_400_°C_where_the_cycles_give_no_growth": {"left_on_each_nm2": {"O*": 16, "Cu*": 1.6, "Al(N(CH3)2)2*": 0.054}}}, "RPBE": {"outcomes": {"50 to 150 °C": "no growth of CuAl2, with solid Al2O3 favoured", "175 to 225 °C": "no growth of CuAl2, with solid C favoured", "250 to 550 °C": "no growth of CuAl2, with solid Al2O3 favoured", "575 to 650 °C": "no growth of CuAl2, with solid Al2O3 favoured; the co-reactant by itself, from the clean face, goes on depositing its own metal"}, "°C": [100, 150, 200, 250, 300, 350, 400], "Cu in a cycle": [0, 0, 0, 0, 0, 0, 0], "Al in a cycle": [0, 0, 0, 0, 0, 0, 0], "Cu from the precursor alone, with no sink for its carbon": [0, 0.0052, 0, 0, 0, 0, 0], "Cu from the precursor alone, if its residues can form solids, and its carbon graphite, with no barrier": [0, 0.0052, 0, 0, 0, 0, 0], "still_changing_in_the_last_cycle": "125 and 600 °C", "C left in broken ligands by its first dose": [10, 10, 8.7, 0, 0, 0, 0], "at_400_°C_where_the_cycles_give_no_growth": {"left_on_each_nm2": {"O*": 11, "Al*": 2.6, "Cu*": 0.39}, "most_limiting_step": "The face is still slowly filling with O, of which the doses remove less than they bring."}}, "rev-vdW-DF2, if every adsorbate crowds every other": {"50 to 575 °C": "no growth of CuAl2, with solid Al2O3 favoured", "600 to 650 °C": "no growth of CuAl2, with solid Al2O3 favoured; the co-reactant by itself, from the clean face, goes on depositing its own metal"}}, "one_simulated_cycle": {"about": "Cycle 100 of rev-vdW-DF2's simulation at 400 °C, on each nm². Only the largest amounts are given.", "doses": [{"dose": "Cu(acac)2", "gases_given_off_less_taken_up": {}, "left_after_its_purge": {"O*": 16, "Cu*": 1.4}, "change_in_solids": {}}, {"dose": "Al(N(CH3)2)3", "gases_given_off_less_taken_up": {"Al(N(CH3)2)3(g)": 1.1, "[Al(N(CH3)2)3]2(g)": -0.6, "CH3NCH2(g)": 0.067, "AlH(N(CH3)2)2(g)": 0.067}, "left_after_its_purge": {"O*": 16, "Cu*": 1.4}, "change_in_solids": {}}, {"dose": "H2", "gases_given_off_less_taken_up": {"Al(N(CH3)2)3(g)": 0.021, "AlH(N(CH3)2)2(g)": 0.0074, "H2(g)": -0.0051}, "left_after_its_purge": {"O*": 16, "Cu*": 1.4}, "change_in_solids": {}}]}, "simulated_window_up_to_400_°C": {"rev-vdW-DF2": "none", "r²SCAN+rVV10": "none", "optB88-vdW": "none", "RPBE": "none", "agreement": "No functional has one.", "rev-vdW-DF2, if every adsorbate crowds every other": "none"}}